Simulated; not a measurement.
{"formula": "PaHI2", "space_group": "R3m", "property": "magnetic ordering temperature, exchange couplings and magnons", "method": {"name": "r²SCAN linear response, with a classical Monte Carlo", "program": "The DFT code and UppASD 6.0.2", "known_error": "Our tests had too few crystals with such spins to give its error, but a weak ferromagnet's temperature can be over ten times too high."}, "notes": ["These values belong to the calculated collinear order, which may well not be the real one, and another order would have others.", "The spins are turned slightly, with all the electrons free to relax, and the energy is mapped on E = −Σ J e·e over pairs of unit vectors, so a positive J favours parallel spins.", "The response is on a k-mesh of 1,024 points, with 52 empty bands and a smearing of 0.1 eV.", "The Curie–Weiss temperature is much rougher than an ordering temperature, and can have the wrong sign where couplings compete.", "The remaining notes are on the crystal's structure and ground state.", "Few compounds of Pa have been made, so a missing competing phase is likelier than usual.", "A partly filled 5f shell has several states in r²SCAN, and a calculation can end in one that is up to 0.1 eV per atom above the lowest, with another gap and another ranking of the magnetic orders. In our tests, r²SCAN's volumes for metals with moments on uranium, plutonium or americium ran from 6% too small to 15% too large.", "The ground state's moments on protactinium are the spins alone, without the orbital moments that spin–orbit coupling brings. The real moments on protactinium, and their order, may be quite different, and in many such metals they vanish.", "DFT can miss strong correlation in the 5f bands of protactinium, so the real states at the Fermi level may be quite different.", "Without a U, r²SCAN+rVV10 can turn an insulating oxide or halide with moments into a metal.", "r²SCAN+rVV10 can give a metal moments that are too large, or that the real one lacks, and can choose the wrong order."], "caution": "Some of these results are doubtful; see the notes after them.", "structure": {"cell": {"a": 3.985, "c": 23.848}, "sites": [["Pa", "3a", 0, 0, 0], ["H", "3a", 0, 0, 0.3333], ["I", "3a", 0, 0, 0.5729], ["I", "3a", 0, 0, 0.7604]], "relaxed_in": "r²SCAN+rVV10", "starting_structure": "a calculated one from the Alexandria database"}, "values": {"curie_temperature_K": null}, "ground_state": {"method": "r²SCAN+rVV10", "program": "dft", "energy_above_hull_meV_per_atom": 0, "magnetic_order": "ferromagnetic", "kind_of_order_is_decided_in_this_method": false}, "notes_on_the_results": {"notes": ["Because of the f moments of Pa, none of the figures below is given as a value.", "An oxide or a halide without a gap is often a false metal, whose couplings can be far from the real crystal's.", "In this calculation it is a metal. Its spins are Pa 1.99 μB, with what they induce around them. Spin–orbit coupling is left out, and the functional describes the f moments of Pa badly, so what follows may be far from the truth.", "The chief couplings in meV, each with the first atom's number of such neighbours: Pa–Pa +45.6 (6 at 3.98 Å), −3.6 (6 at 6.90 Å), −0.9 (6 at 7.97 Å), +0.05 (6 at 8.28 Å).", "All of one atom's couplings add up to: Pa +249 meV. The model fades them out between 7 and 14 Å, and each sum is of the faded ones, though the chief couplings are given whole.", "In the model this order is stable against every small turn, so no spiral, canting or other order lies lower.", "In a classical Monte Carlo (UppASD) it orders at 407 K, against 961 K in mean field. In one direction its order has next to no stiffness, since its layers or chains are hardly coupled or since couplings cancel, and a lone layer or chain of such spins never quite orders. So the Monte Carlo's figure is only an estimate: the temperature at which the order spreads across the finite sample that was simulated, or across one of its layers. Whether and where the real crystal orders would depend on its anisotropy and on quantum fluctuations, which are left out. The Curie–Weiss temperature is +961 K.", "Magnons, by UppASD's linear spin-wave theory without anisotropy: their band is 407 meV wide, and the stiffness D of ħω = Dq² is 115 meV Å², the geometric mean of three principal values that run from 2.5 to 790. That is an exchange stiffness A of 0.85 pJ/m. The higher magnons would be broadened by the electrons' spin flips.", "The remaining notes are on the crystal's structure and ground state.", "The magnetic order is undecided, since the lowest states are too close to rank with confidence."]}, "run_times": {"this_property": ["r²SCAN single point (4 atoms, 196 k-points, spin-polarised, light settings): 10 s on 4 vCPUs (Intel Xeon).", "r²SCAN single point with exchange couplings (4 atoms, 1,024 k-points, spin-polarised): 5.3 min on 16 vCPUs (Intel Xeon).", "UppASD, classical Heisenberg Monte Carlo temperature scan with the model's ground state and spin waves (1 spin and 51 couplings per cell, supercells of some thousands of spins): 19 s on 16 vCPUs (AMD EPYC).", "Together these used 91 vCPU-minutes."]}}